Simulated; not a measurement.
{"formula": "Ca2RhIr2", "space_group": "Immm", "property": "Bader charges", "method": {"name": "r²SCAN, with Bader's analysis of the density", "program": "our DFT code", "known_error": "In our tests on over 100 crystals, our DFT code's and VASP's mean charges of an element differed by 0.01 e in the median, and by about 0.3 e at most, in perchlorates, where our DFT code's match a calculation with all the electrons."}, "notes": ["A Bader charge is not an oxidation state: in a salt it's usually smaller, and in an alloy it also counts how the atoms share the space.", "Our own script averages the atoms' charges, and gives any maximum of the density on a bond between two like atoms of a non-metal or metalloid to those atoms.", "Electrons between the atoms, as in an electride, count as an atom's unless the density has a maximum there.", "The values leave out spin–orbit coupling.", "The remaining notes are on the crystal's structure and ground state.", "The magnetic orders were compared without spin–orbit coupling, which is strong on Rh, and can change which is lowest.", "r²SCAN can give a metal moments that are too large, or that the real one lacks, and can choose the wrong order."], "caution": "The crystal's structure or ground state is in some doubt; see the notes after the results.", "values": {"mean_charges_e": {"Ca": 1.38, "Rh": -0.68, "Ir": -1.04}, "mean_basin_volumes_Å3": {"Ca": 13.6, "Rh": 24.1, "Ir": 25.8}}, "structure": {"cell": {"a": 4.613, "b": 4.925, "c": 9.056}, "sites": [["Ca", "4i", 0, 0, 0.3067], ["Rh", "2b", 0, 0.5, 0.5], ["Ir", "4g", 0, 0.2551, 0]], "relaxed_in": "r²SCAN", "starting_structure": "a calculated one from the Alexandria database"}, "ground_state": {"method": "r²SCAN", "program": "our DFT code", "energy_above_hull_meV_per_atom": 45, "magnetic_order": "antiferromagnetic", "kind_of_order_is_decided_in_this_method": false}, "notes_on_the_results": {"notes": ["The remaining notes are on the crystal's structure and ground state.", "The magnetic order is undecided, since the lowest states are too close to rank with confidence."]}, "run_times": {"this_property": ["Our DFT code, r²SCAN single point with Bader charges (10 atoms, 512 k-points, spin-polarised): 58 s on 16 vCPUs (AMD EPYC)."]}}